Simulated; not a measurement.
{"formula": "SnTaNbO6", "space_group": "Cm", "property": "piezoelectric response", "method": {"name": "r²SCAN, from the Berry phases and stresses of strained cells, the Born charges and the vibrations at Γ, at 0 K", "program": "dft", "known_error": "In our tests of r²SCAN on three crystals like wurtzite, d₃₃ was 2 to 20% from the measured one, and a soft crystal's coefficients, or those whose electrons' and atoms' parts largely cancel, can be much further off."}, "notes": ["The values leave out spin–orbit coupling.", "The remaining notes are on the crystal's structure and ground state.", "The gap in r²SCAN is typically 20 to 30% too narrow, by our tests."], "structure": {"cell": {"a": 9.937, "b": 3.839, "c": 7.643, "beta": 113.42}, "sites": [["Sn", "2a", 0, 0, 0], ["Ta", "2a", 0.1856, 0, 0.6486], ["Nb", "2a", 0.8271, 0, 0.4028], ["O", "2a", 0.0358, 0, 0.7371], ["O", "2a", 0.3076, 0, 0.4664], ["O", "2a", 0.3534, 0, 0.8748], ["O", "2a", 0.7009, 0, 0.1607], ["O", "2a", 0.7088, 0, 0.5972], ["O", "2a", 1.0049, 0, 0.3827]], "relaxed_in": "r²SCAN", "starting_structure": "a calculated one, made by putting other elements into a structure from the Materials Project or the Crystallography Open Database and relaxing it with the learned potential PET-OMat"}, "values": {"largest_longitudinal_e_C_per_m2": null, "largest_longitudinal_d_pC_per_N": null, "largest_shear_d_pC_per_N": null, "size_of_hydrostatic_d_pC_per_N": null, "largest_longitudinal_g_mV_m_per_N": null, "largest_thickness_coupling_k2_percent": null, "largest_shear_thickness_coupling_k2_percent": null, "largest_clamped_film_e31f_C_per_m2": null, "largest_harvesting_figure_GPa": null, "e_C_per_m2": null, "d_pC_per_N": null}, "ground_state": {"method": "r²SCAN", "program": "dft", "energy_above_hull_meV_per_atom": 86, "magnetic_order": "none"}, "notes_on_the_results": {"notes": ["No reliable coefficients were found. A vibration at Γ is imaginary, at 68i cm⁻¹, so in r²SCAN the crystal would distort, unless zero-point motion or heat holds it. The response to a strain is given only at a minimum. That vibration's kinetic energy is 68% Sn and 20% O. Moving the atoms along the vibration at 68i cm⁻¹ would lower the space group to P1."]}, "run_times": {"this_property": ["r²SCAN DFPT Γ-point phonons, permittivity and Born charges with their ground state (9 atoms, 120 k-points, further k-points of its own for the field's response): 31 s on 16 vCPUs (Intel Xeon)."]}}